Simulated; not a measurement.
{"formula": "C14H8ClCuN4", "space_group": "P2/c", "property": "point defect", "of": {"defect": "H vacancy", "site": ["H", "4g", 0.2601, 0.0496, 0.022]}, "method": {"name": "r²SCAN+rVV10 supercell at one k-point, searched from several starting structures in PBEsol, corrected for its size, and set against HSE06's band edges", "program": "VASP 6.6.1, with our DFT code for the band edges and the permittivity, and pydefect 0.10.1 for the correction"}, "notes": ["The remaining notes are on the crystal's structure and ground state.", "r²SCAN binds monovalent Cu in halides too weakly against divalent Cu and the metal, by 0.3 to 0.5 eV for each Cu atom in our tests against measurement. So it makes the real CuCl, CuBr and CuI unstable, and halides with less Cu too stable.", "r²SCAN+rVV10 puts Cu's and Ag's filled d levels too high, so such a compound's gap is typically 0.6 to 1.1 eV too narrow, and can close."], "caution": "Some of these results are doubtful; see the notes after them.", "structure": {"cell": {"a": 3.651, "b": 12.042, "c": 12.804, "beta": 93.16}, "sites": [["Cu", "2e", 0, 0.0066, 0.25], ["C", "4g", 0.0661, 0.2337, 0.198], ["C", "4g", 0.0776, 0.4379, 0.2006], ["C", "4g", 0.0795, 0.3737, 0.7015], ["C", "4g", 0.1484, 0.334, 0.1483], ["C", "4g", 0.2344, 0.131, 0.0571], ["C", "4g", 0.2889, 0.329, 0.0488], ["C", "4g", 0.3324, 0.2261, 0.0034], ["N", "4g", 0.1029, 0.1333, 0.1521], ["N", "4g", 0.1574, 0.4665, 0.6525], ["H", "4g", 0.1426, 0.2954, 0.6646], ["H", "4g", 0.2601, 0.0496, 0.022], ["H", "4g", 0.3571, 0.4049, 0.0088], ["H", "4g", 0.4339, 0.2167, 0.9259], ["Cl", "2f", 0.5, 0.8934, 0.25]], "relaxed_in": "r²SCAN+rVV10", "starting_structure": "a measured one from the Crystallography Open Database"}, "values": {"stable_charges": null, "transition_levels": null, "formation_energy_with_fermi_level_at_valence_band_top_eV": null, "formation_energy_with_fermi_level_in_mid_gap_eV": null}, "ground_state": {"method": "r²SCAN+rVV10", "program": "our DFT code", "energy_above_hull_meV_per_atom": 221, "magnetic_order": "none"}, "notes_on_the_results": {"notes": ["Charges from +3 to −1 were calculated, in a supercell of 168 atoms whose images lie 11.0 Å apart. There, at one mean-value k-point, away from Γ, VASP relaxed ten defect structures with PBEsol, and then, with r²SCAN+rVV10, the best at each charge that the defect held. A relaxation stops, often at its first step in the second functional, once it is predicted to gain under 4 meV more in the first or 8 meV in the second, and that gain is counted. One that runs out of steps may have up to 50 meV left. The size correction (after Kumagai and Oba) uses a static permittivity of 3.2 to 5.3 by axis. Of three sites it is on the one that is lowest at a charge of +1, by 0.22 and 0.55 eV in PBEsol. Its other charges were started only there, and on another site its levels may differ. Of the four sites that H has, only three were calculated.", "The band edges are HSE06's, by our DFT code, 1.5 eV apart. Aligned by the mean electrostatic potential, HSE06's valence-band top lies 0.67 eV below r²SCAN+rVV10's, and its conduction-band bottom 0.34 eV above r²SCAN+rVV10's, whose gap is 0.45 eV with the supercell's settings. Unless it is said below, a deep level stays put while those edges move, so its depth changes by that edge's shift.", "The defect's levels aren't settled, since at a charge of +2 a run didn't finish or didn't settle.", "The study goes on without counting those runs of the defect, so none of the numbers below is settled. That leaves no calculated state at a charge of +2, though one there may be stable. It may lie far lower, so any formation energy below may be far too high, and any charge beyond those that were calculated is a guess. As the Fermi level rises through the gap, the defect's charge goes from 0 to −1. (0/−1) lies 1.39 eV above the valence-band top and 0.07 eV below the conduction-band bottom.", "At a charge of 0, with one unpaired electron and 65% of the atoms' spin on one C and one Cu, its nearest C (at first 1.09 Å away) moves about 0.05 Å inwards. At a charge of −1, its nearest C (at first 1.09 Å away) moves about 0.2 Å inwards.", "Formation energy, not settled: 1.89 eV with the Fermi level in mid-gap (1.89 eV at the valence-band top and 1.82 eV at the conduction-band bottom), with a chemical potential, counted from the element at 0 K, of −0.44 eV for H, in equilibrium with elemental C, solid NH₃ from the Materials Project and solid C₃H₆N₆. By these energies the crystal can't form from Cl₂, H₂ and N₂ at 1000 K and 1 bar (−1.20 eV for Cl, −0.71 eV for H and −1.03 eV for N), so, of the growths that its competing phases allow, the one that needs the least of those gases is taken, whether or not it is the best. These energies put the crystal 221 meV per atom above its competing phases of other formulas, so it is taken as level with them, which narrows the chemical potentials' range or fixes them.", "At a charge of +2 at least one starting structure didn't settle, or rearranged the whole cell, and is left out. (0/−1) lies inside r²SCAN+rVV10's own conduction band, and is in the gap only if it really stays put while that edge moves to HSE06's.", "The remaining notes are on the crystal's structure and ground state.", "Its volume ends 5% smaller than in the measured structure from which it began. The calculation leaves out thermal and zero-point expansion."], "on_the_method": {"known_error": "This sort of defect wasn't checked systematically, but donors' levels deeper than 0.1 eV were 0.4 eV from measured ones on average, and anion vacancies' 0.6 eV; formation energies were 0.5 eV off for Schottky and Frenkel pairs, nearly all in halides, and a like calculation of neutral oxygen vacancies was 0.8 eV off."}}, "run_times": {"this_property": ["Our DFT code, r²SCAN single point, 2 runs (56 atoms): 9 s (16 k-points) and 20 s (90 k-points) on 16 vCPUs (AMD EPYC).", "Our DFT code, r²SCAN single point with band energies, 3 runs (56 atoms, 40 k-points): from 17 s (bands at 26 k-points) to 31 s (bands at 104 k-points) on 16 vCPUs (AMD EPYC), summing to 71 s.", "Our DFT code, HSE06 single point with band energies (56 atoms, 32 k-points, bands at 2 k-points): 4.4 min on 32 vCPUs (Intel Xeon).", "Our DFT code, r²SCAN single point with band energies (56 atoms, 32 k-points, bands at 4 k-points): 15 s on 16 vCPUs (AMD EPYC).", "Our DFT code, r²SCAN DFPT Γ-point phonons, permittivity and Born charges with their ground state (56 atoms, 90 k-points, further k-points of its own for the field's response): 8.8 min on 16 vCPUs (AMD EPYC).", "pydefect, finite-size charge corrections, 9 runs: 2 to 3 s each on 4 vCPUs, summing to 26 s.", "Its runs, timed or not, include those on the perfect crystal, and any on an element, but not those behind its hull of competing phases."]}}